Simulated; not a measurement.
{"formula": "Nb4SiSb2", "space_group": "I4/mcm", "property": "plasma frequency and Fermi velocity", "method": {"name": "r²SCAN", "program": "The DFT code and BoltzTraP2 26.3.1", "known_error": "In our tests on 28 metals, its plasma frequencies missed the measured ones by 13% in the median and were mostly too high, most of all in the magnets Fe and FeSn, at 1.7 and 2.6 times the measured."}, "notes": ["BoltzTraP2 interpolated the bands from 210 irreducible k-points. The sums over the Fermi surface are at 300 K, without spin–orbit coupling. The plasma frequency is Drude's, unscreened. All electrons are taken to have one mean free path λ, which isn't calculated. Correlations that make electrons heavier are left out."], "values": {"plasma_frequency_eV": 3.09, "rms_fermi_velocity_1e5_m_per_s": 3.39, "resistivity_times_mean_free_path_1e-16_ohm_m2": 19.1, "lowest_plasma_frequency_eV": 2.66, "highest_plasma_frequency_eV": 3.82, "resistivity_times_mean_free_path_along_best_axis_1e-16_ohm_m2": 14.3, "resistivity_times_mean_free_path_along_worst_axis_1e-16_ohm_m2": 22.9}, "structure": {"cell": {"a": 10.449, "c": 4.921}, "sites": [["Nb", "16k", 0.0842, 0.205, 0], ["Si", "4a", 0, 0, 0.25], ["Sb", "8h", 0.1423, 0.6423, 0]], "relaxed_in": "r²SCAN", "starting_structure": "a calculated one, made by putting other elements into a structure from the Materials Project or the Crystallography Open Database and relaxing it with the learned potential PET-OMat"}, "ground_state": {"method": "r²SCAN", "program": "dft", "energy_above_hull_meV_per_atom": 0, "magnetic_order": "none"}, "notes_on_the_results": {"notes": ["The plasma frequency is 2.66 eV in the ab plane and 3.82 along c, with a root mean square of 3.09. On their own k-mesh, these sums have 0.61 states per eV and atom at the Fermi level.", "The resistivity times λ is 22.9 × 10⁻¹⁶ Ω m² in the ab plane and 14.3 along c, with a harmonic mean of 19.1."]}, "run_times": {"this_property": ["r²SCAN single point with band energies, 5 runs (14 atoms, 160 k-points): from 10 s (bands at 42 k-points) to 26 s (bands at 320 k-points) on 16 vCPUs (AMD EPYC), summing to 91 s.", "BoltzTraP2, band interpolation and Boltzmann transport, 3 runs (14 atoms, 6 bands): from 2 s (42 irreducible k-points) to 3 s (210 irreducible k-points) on 4 vCPUs (AMD EPYC), summing to 8 s.", "Together these used 25 vCPU-minutes."]}}